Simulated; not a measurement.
{"formula": "HoRu2P2", "space_group": "I4/mmm", "property": "optical response and colour of a metal", "method": {"name": "r²SCAN", "program": "our DFT code", "known_error": "In our tests on 21 metals, its reflectance near 633 nm missed the measured one by 4 percentage points in the median, but by 19 to 28 in copper, TiN and AuAl₂, and in an earlier test by 38 in VN."}, "notes": ["The spectrum is that of independent particles, without local fields or spin–orbit coupling. The free electrons' damping isn't calculated, but taken as 0.1 eV. The transitions between bands are smeared by 0.1 eV, and their lifetimes, which would smooth peaks and dips, are left out.", "A reflectance is a flat surface's at normal incidence, and the colour is that of its mirror reflection in daylight. They and ε are means over polarisations. The film is free-standing and has that mean ε, and the sunlight is AM1.5G. The sphere is far smaller than the wavelength, and a value for a range is a mean over photon energy.", "The 4f electrons of Ho are held in the core, so every transition from or to them is missing.", "The lowest plasmon is taken as the first energy at which ε₁ rises through zero with an ε₂ under 2, or under 5 if that zero is sharp. The strongest peak of energy loss can lie far higher. Over 8 eV ε₁ often grazes zero, so the plasmon can be many eV wide, and another zero could have counted. Its energy hasn't been tested against measurement.", "The remaining notes are on the crystal's structure and ground state.", "Ho is calculated as trivalent, with its 4f electrons held in the core, so their moment and levels are left out. Its PAW file is pslibrary's, regenerated with an added f projector that was set by agreement with VASP."], "values": {"unscreened_plasma_energy_of_free_electrons_eV": 4.39, "least_unscreened_plasma_energy_over_polarisations_eV": 3.8, "polarisation_of_plasmon_and_onset": "along c", "lowest_plasmon_eV": 20.93, "interband_onset_eV": null, "reflectance_percent": {"450 nm": 40, "550 nm": 45, "633 nm": 47, "650 nm": 47}, "permittivity_at_633_nm": {"ε1": 4.6, "ε2": 14}, "interband_ε2": {"0.5 eV": 27, "0.75 eV": 22, "1 eV": 24, "1.25 eV": 21, "1.5 eV": 17, "2 eV": 14, "3 eV": 13, "5 eV": 11}, "colour_CIELAB": {"L*": 73, "a*": 1, "b*": 5, "C*": 5}, "sunlight_absorbed_by_an_opaque_piece_percent": 48, "daylight_through_a_10_nm_film_percent": 32, "width_of_hyperbolic_range_eV": 0.0, "absorption_of_a_small_sphere_in_water_um2_per_um3": {"400 to 700 nm": 16, "700 to 1350 nm": 5.8}, "mean_interband_ε2_from_800_to_2500_nm": 22}, "structure": {"cell": {"a": 4.026, "c": 9.482}, "sites": [["Ho", "2a", 0, 0, 0], ["Ru", "4d", 0, 0.5, 0.25], ["P", "4e", 0, 0, 0.3752]], "relaxed_in": "r²SCAN", "starting_structure": "a calculated one from the Materials Project"}, "ground_state": {"method": "r²SCAN", "program": "our DFT code", "energy_above_hull_meV_per_atom": 0, "magnetic_order_without_4f_moments": "none"}, "notes_on_the_results": {"notes": ["The free electrons' plasma energy is 4.39 eV (3.8 across c and 5.4 along c). The plasmon is given for light polarised along c, where the crystal conducts best. That polarisation's ε₁ first rises through zero at 2.49 eV, but with an ε₂ of 6.4 that is too damped to count as a plasmon. The lowest zero that is sharp, or has little loss, is the plasmon at 20.93 eV.", "Up to 8 eV, the mean ε₂ of the transitions between bands has local peaks of 13 at 4.7 eV and 10 at 7.4 eV. For light polarised along c, the ε₂ of the transitions between bands is already over 1 at 0.3 eV, the lowest energy that is looked at, so no onset is given. A clear window, in which it stays under 1 just above the plasmon, is looked for only where the plasmon lies under 5 eV.", "At 633 nm, by axis, ε is 8.7 + 16i across c and −3.6 + 11i along c. Depending on the polarisation, it reflects 45% across c and 52% along c, a contrast of 7 points.", "The absorption of a small sphere of it in water has no strong, clear peak between 0.5 and 5 eV, but rises to 39 μm² per μm³ by 5 eV. The sphere's plasmon needs ε₁ near −3.5 and a small ε₂.", "From 0.80 eV to 2.48 eV, ε₁ is negative for one polarisation and positive for another, and that is the widest of several such stretches. But to count as hyperbolic it has to be larger in size than ε₂ in both, and no such range is 0.05 eV wide. Within that stretch it comes nearest at 1.28 eV, where ε is 10 + 20i across c and −25 + 22i along c."]}, "run_times": {"this_property": ["Our DFT code, r²SCAN single point with independent-particle optics (5 atoms, 864 k-points, 39 empty bands): 2.4 min on 4 vCPUs (AMD EPYC)."]}}